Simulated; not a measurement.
{"formula": "GaAl(BO3)2", "space_group": "R-3", "property": "large polarons", "method": {"name": "r²SCAN, by Fröhlich's model and Feynman's solution of it, from the band masses, the Born charges and the vibrations at Γ", "program": "dft", "known_error": "In our tests on six simple semiconductors and halides, the electrons' coupling lay within 20% of the value that follows from measurements in five (listed by Devreese, arXiv:cond-mat/0004497) and was half of it in CuCl (whose measured phonon we took from memory), and holes, edges of d or f bands and compounds of Pb, Bi or Po weren't tested."}, "notes": ["Masses are in electron masses, at the polar phonons' energy from each band edge, and α is the Fröhlich coupling. The model leaves out short-range forces, which can trap a carrier whatever its α.", "The remaining notes are on the crystal's structure and ground state.", "The gap in r²SCAN is typically 20 to 30% too narrow, by our tests."], "caution": "Some of these results are doubtful; see the notes after them.", "values": {"electron_frohlich_coupling": 2.57, "electron_polaron_binding_meV": 237, "electron_polaron_mass_m_e": 1.6, "hole_frohlich_coupling": 3.61, "hole_polaron_binding_meV": 345, "hole_polaron_mass_m_e": 5.2, "mean_longitudinal_polar_phonon_meV": 91}, "structure": {"cell": {"a": 4.519, "c": 13.97}, "sites": [["Ga", "3a", 0, 0, 0], ["Al", "3b", 0, 0, 0.5], ["B", "6c", 0, 0, 0.2482], ["O", "18f", 0.0094, 0.3092, 0.2482]], "relaxed_in": "r²SCAN", "starting_structure": "a calculated one from the Alexandria database"}, "ground_state": {"method": "r²SCAN", "program": "dft", "energy_above_hull_meV_per_atom": 0, "magnetic_order": "none"}, "notes_on_the_results": {"notes": ["ε∞ is 3.25 and ε₀ is 9.01, and 1/ε∞ − 1/ε₀, as a mean over directions, is 0.197. The longitudinal polar modes that screen most lie between 40 and 177 meV. One mean stands for them only roughly.", "Electrons, at Γ: the conductivity mass is 0.83, and α uses ⟨√m⟩² = 1.0. Summed over the polar modes, α is 2.57, and with a mean phonon of 89 meV the length √(ħ/2mω) is 6.5 Å. The polaron is bound by 237 meV, and its mass is 1.6. With the band's anisotropy, the coupling is taken to add to the polaron's mass as α = 3.17 would in a round band. By direction and band, the masses run from about 0.57 to 5.7 or more, so one mass stands for them only roughly.", "Holes, at Γ: the conductivity mass is 2.2, and α uses ⟨√m⟩² = 2.1, over 2 bands. Summed over the polar modes, α is 3.61, and with a mean phonon of 91 meV the length √(ħ/2mω) is 4.5 Å. The polaron is bound by 345 meV, and its mass is 5.2. The bands' mixing, which is left out, would make the polaron heavier. By direction and band, the masses run from about 0.68 to 6.0 or more, so one mass stands for them only roughly. So heavy a carrier, with so short a length, may really be a small polaron, which this model doesn't describe."]}, "run_times": {"this_property": ["r²SCAN DFPT Γ-point phonons, permittivity and Born charges with their ground state (10 atoms, 100 k-points, further k-points of its own for the field's response): 11 s on 16 vCPUs (AMD EPYC).", "r²SCAN single point with band energies, 4 runs (10 atoms, 100 k-points): from 5 s to 8 s (both of those: bands at 19 k-points) on 4 vCPUs (AMD EPYC), summing to 28 s.", "Together these used 4.8 vCPU-minutes."]}}